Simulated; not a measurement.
{"formula": "GeAsTe3", "space_group": "P2_1/m", "property": "surface energy and work function", "of": {"face": "(1 0 0)", "termination": "Te, with As at 0.72 Å beneath it as cut"}, "method": {"name": "r²SCAN+rVV10 on a slab", "program": "dft", "known_error": "In our r²SCAN tests, work functions were 0.2 eV too low on average and up to 0.7 (37 faces of 16 crystals), and five elements' mean surface energies within 21% of measurement; compounds' are untested."}, "notes": ["The surface stress is rough: in our test on one face of a metal, it went from 0.8 to 1.9 N/m with the mesh and the thickness.", "The cut breaks 4.8 As–Te (2.69 Å) and 4.8 Ge–Te (3.07 Å) bonds per nm², for the two new faces together.", "The slab is bare and stoichiometric. A learned potential (PET-OMat) chose its cut and starting positions, from which r²SCAN+rVV10 relaxed it. A reconstruction may have been missed, and no other thickness was tried.", "The values leave out spin–orbit coupling."], "caution": "The crystal's structure or ground state is in some doubt; see the notes after the results.", "values": {"surface_energy_J_per_m2": 0.42, "work_function_eV": 5.08, "tensile_surface_stress_averaged_over_directions_N_per_m": 0.2, "outer_atoms_move_out_from_slab_middle_A": {"Te": -0.18}}, "structure": {"cell": {"a": 7.128, "b": 3.934, "c": 10.529, "beta": 103.98}, "sites": [["Ge", "2e", 0.2267, 0.25, 0.0036], ["As", "2e", 0.3803, 0.25, 0.3507], ["Te", "2e", 0.5157, 0.25, 0.8295], ["Te", "2e", 0.7468, 0.25, 0.495], ["Te", "2e", 0.9672, 0.25, 0.1656]], "relaxed_in": "r²SCAN+rVV10", "starting_structure": "a calculated one from the Alexandria database", "slab": {"atoms": 20, "thickness_A": 13.8, "surface_cell": {"a": 3.93, "b": 10.53, "gamma": 90.0}}}, "ground_state": {"method": "r²SCAN+rVV10", "program": "dft", "energy_above_hull_meV_per_atom": 52, "magnetic_order": "none"}, "notes_on_the_results": {"notes": ["Another cut of this face gives 0.32 J/m², as the mean of its two sides.", "Another cut of this face gives 0.35 J/m², as the mean of its two sides.", "The remaining notes are on the crystal's structure and ground state.", "Another structure of this formula, one built by analogy with a form of SnGeTe₃, in space group P-31m, whose strongest bonds, judged by their lengths, form layers, lies 37 meV per atom below the crystal."]}, "run_times": {"this_property": ["The learned potential PET-OMat, first guess at the structure, which DFT may not use (10 atoms): 12 s on 4 vCPUs (AMD EPYC).", "The learned potential PET-OMat, screening and relaxations of candidate slabs, 3 runs (at most 112 atoms): from 47 s (1 face) to 3.6 min (13 faces) on 16 vCPUs (AMD EPYC), summing to 5.2 min.", "r²SCAN+rVV10 relaxation in a fixed cell (20 atoms, 40 k-points, cell with vacuum, 6 steps): 5 s on one H100 GPU.", "r²SCAN+rVV10 relaxation in a fixed cell, 6 runs (cell with vacuum): from 58 s (20 atoms, 40 k-points, 8 steps) to 3.7 min (40 atoms, 20 k-points, 8 steps) on 16 vCPUs, summing to 12 min.", "r²SCAN+rVV10 single point, 2 runs: 58 s (10 atoms, 700 k-points) and 2.1 min (20 atoms, 70 k-points, cell with vacuum) on 4 vCPUs.", "r²SCAN+rVV10 single point, 11 runs: from 22 s (10 atoms, 840 k-points) to 2.5 min (40 atoms, 49 k-points, cell with vacuum) on 16 vCPUs, summing to 13 min.", "Together these used 8.1 vCPU-hours and 5 s of an H100.", "These runs were for 7 cuts of its faces together."]}}